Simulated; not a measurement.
{"defect": "a dangling bond on Si, backed by three N", "passivant": "B in place of the Si", "place": "1.0 Å into the amorphous Si₃N₄ from interface 2, the N face, (000-1), of Al₀.₂₅Ga₀.₇₅N under Si₃N₄", "stack": "Si₃N₄ on the polar faces of Al₀.₂₅Ga₀.₇₅N", "series": ["one dangling bond's passivants (at H168, a dangling bond on Si, backed by three N) in a stack of Si₃N₄ on the polar faces of Al₀.₂₅Ga₀.₇₅N, by the passivant", "B in place of the Si on the dangling bonds in a stack of Si₃N₄ on the polar faces of Al₀.₂₅Ga₀.₇₅N", "B in place of the X (X is the site's own atom), at the dangling bond that H168 leaves in a stack of Si₃N₄ on the polar faces of Al₀.₂₅Ga₀.₇₅N, and in stacks of the same bonding, by the channel's share of Al"], "model": "The clean cell has 292 atoms and is 11.5 × 11.5 Å in the plane. It repeats 12 Å of Al₀.₂₅Ga₀.₇₅N and 11 Å of amorphous Si₃N₄, with no vacuum. In the plane the Al₀.₂₅Ga₀.₇₅N has r²SCAN's lattice constant of GaN (a = 3.184 Å). About a quarter of each plane's cations are Al, at random, but its band edges are an ordered alloy's. The film is one small network of about 3.0 g/cm³, which stands in for the glass. 10% of its atoms are H, which its band edges and permittivity leave out. Interface 1 has ten Ga–N and three Al–N bonds to the film. Interface 2 has seven N–Si bonds to the film, with three threefold N atoms left unbonded to it. Both faces' bonding was chosen by counting electrons, to fill every bond and to offset the crystal's polarisation. In r²SCAN the highest filled level, which lies mostly on N in the film, is 0.5 eV over the channel's valence edge. The cell has one twofold N atom, five fourfold N atoms and one fivefold Si atom. The cell has the bonds of a model of Si₃N₄ on the polar faces of GaN. That is one of 48 networks that were annealed by switching bonds under a model of springs, with 21 H atoms on chosen sorts of site. The learned potential PET-MAD relaxed the lowest, and r²SCAN chose among eight for a low energy, a clean gap, a small field in the channel and a usual density. The cell was aged until 47 anneals and pushes with PET-MAD proposed nothing that r²SCAN put 0.01 eV lower. r²SCAN then relaxed its atoms and its period. A real interface has many local structures, and this is only one.", "method": "Plane-wave PAW DFT in our DFT code, with waves that fade out about a cutoff of 510 eV and end at 561, the one k-point (¼, ¼, ¼) and 0.01 eV of Gaussian smearing. The meta-GGA r²SCAN and the screened hybrid HSE06 each relaxed all the atoms, at a fixed lattice. The learned potential PET-MAD, which knows no charge, relaxed 12 starts of the bare defect and 15 with the passivant, and proposed their forms. Rough neutral single points, and then the relaxed states' orbitals, suggested which charges could be stable with the Fermi level between about 0.0 and 5.0 eV on HSE06's scale below. No charge past ±4 was tried, nor past ±2 in a cell that differs from the clean one only by an O atom or an added H. r²SCAN relaxed the likeliest forms, and any that were built by rule, with the charge +1, 0 or −1 when bare and +2, +1, 0 or −2 with the passivant. HSE06 relaxed the lowest of them, and further starts. Each charge's lowest state was then solved again with a free spin and a search for lower electronic states. A charge counts only if it stays at the defect, and its periodic images are removed by this study's own solution of Komsa and Pasquarello's model for layered dielectrics. The single points are only of the charges that HSE06 holds. So small a cell can't show a shallow level. A layer's band edges are calculated apart, in the same functional on a k-mesh, and lined up by the potential at its inner atoms. They are the bulk material's, and lack a thin layer's confinement, though a monolayer's are those of the lone sheet. A crystal's have r²SCAN's shift from spin–orbit coupling, which nothing else has, and a glass's lie in the tails of its bands. No energy has vibrations or temperature.", "known_errors": "Against 10 measured activation energies of H₂'s reaction with dangling bonds and of the H's loss, with zero-point terms, HSE06 was 0.35 eV off on average (16% of their size). That missed our marks, but beat predicting no change between like cases. The others' mean misses were: HISS 0.36 eV (17%), r²SCAN 0.39 eV (18%). At the Si and Ge of a channel, its barriers counted from H₂ in the gas were on average 0.33 eV too low (21%), and its energies to free an H atom 0.48 eV too high (18%). Some of the measured barriers count from H₂ dissolved in the oxide, which could move that first error by 0.1 eV (6%) either way. Those are all in Si, SiGe, SiC or SiO₂, and no other material's, passivant's or step's energy was checked. r²SCAN's anharmonic X–H stretches were on average 2.6% from 12 measured ones, some of them on free surfaces. That failed our check, as it did no better between like cases than predicting no change. Against 10 measured levels of dangling bonds at Si and SiC under SiO₂, HSE06 was 0.58 eV off on average (28% of the gap). That failed our check, as it did no better between like cases than predicting no change. On Si its +1/0 levels were on average 0.31 eV too low (28%), and its 0/−1 levels 0.13 eV too high (12%). On SiC those of a C adatom over a second-layer C, which may not be the measured centre, were 2.01 eV too high (62%). On the hollow site, which was tried afterwards, its +1/0 level was 0.43 eV too low (13%), and its 0/−1 level 0.92 eV too high (28%). Against 46 measured levels of main-group defects in bulk crystals, placed in the middle of such stacks' channels, HSE06 gave a value for 43, and was 0.13 eV off on average (7% of the gap). That missed our marks, but beat predicting no change between like cases. Against 24 measured levels of transition metals placed likewise, HSE06 was 0.18 eV off on average (13% of the gap). That passed our check. Against 9 measured levels in insulators, which are less surely assigned, HSE06 gave a value for 7, and was 0.54 eV off on average (8% of the insulator's calculated gap), mostly too low. That missed our marks, but beat predicting no change between like cases. Against 36 measured valence offsets at insulators, HSE06 was 0.73 eV off on average (36% of their size), mostly too low. That missed our marks, but beat predicting no change between like cases. HSE06's isotropic hyperfine couplings were a median of 22% from 9 measured ones. That missed our marks, but beat predicting no change between like cases. This stack's HSE06 barrier for holes from Al₀.₂₅Ga₀.₇₅N into amorphous Si₃N₄, at its (0001) face, is 0.83 eV (19% of the latter layer's calculated gap) under one laboratory's measurement. This stack's HSE06 barrier for electrons from Al₀.₂₅Ga₀.₇₅N into amorphous Si₃N₄, at its (0001) face, is 0.70 eV (94%) over one laboratory's measurement. At the nitride's K centre (a dangling bond on Si with three N behind it), HSE06 had the neutral's spin on that Si, as measured, at 6 of 6 sites, and the measured negative U at 2 of 6 sites (with no value at 1). The mean of its two levels was 1.22 eV too low (27% of the gap). This is no independent check. A 4×4 k-mesh moved r²SCAN's formation energies of seven defects by up to 0.03 eV (about 1%) in a stack on Si that is 12 Å wide, and a Si vacancy's by 0.18 eV (about 5%) in one of 11 Å. The search for forms had one round unless the method says two, and it can miss a lower one, above all in a glass. After one round, a harder search put some charge over 0.1 eV lower in r²SCAN in 18 of 70 random defects, by 0.55 eV on average (19% of those formation energies) and up to 1.3. After two, a third round did so in 8 of 50 others, by 0.47 eV on average (23% of those formation energies) and up to 1.0. A state with fewer than two unpaired electrons had our DFT code's light search for lower electronic states, and its standard one lowered none of 180 such states. In 139 defects, VASP's r²SCAN levels on the same structures differed by 0.02 eV on average (0.8% of the first layer's HSE06 gap). In 73 cases drawn at random, a wider search from another seed found a passivated form over 0.1 eV lower in r²SCAN for 21, by up to 3.44 eV (74% of its binding energy). In 69 cases, VASP's r²SCAN binding energy on the same structures differed by 0.03 eV on average (0.5%).", "notes": ["In HSE06 the valence band of amorphous Si₃N₄ reaches into the gap of Al₀.₂₅Ga₀.₇₅N, to 0.53 eV, so a level or a Fermi level under that lies in that band.", "With the passivant: Other charges were tried only in r²SCAN, which gave none that HSE06 took up. This cell can't show a shallow level."], "conventions": "Edges, levels and orbitals count from each functional's own valence edge of Al₀.₂₅Ga₀.₇₅N, where that layer comes nearest to the bare defect. A built-in field makes that edge vary with depth, which moves any energy that changes the charge. A binding energy is what it takes to remove the passivant, and a reaction energy is negative where passivation gives energy off. A solid element has its r²SCAN structure, a dense k-mesh, and no spin unless it's Cr, Mn, Fe, Co or Ni. An energy at an edge or at mid-gap has the Fermi level there in Al₀.₂₅Ga₀.₇₅N, and each defect in its lowest held charge. Atoms keep their numbers in the clean stack, added ones follow those, and z runs across the layers. Each near atom is at its periodic image nearest the defect, so a bond may cross the cell's edge. An IAO charge is an atom's charge in our DFT code's intrinsic atomic orbitals.", "band_edges_eV": {"HSE06": {"Al₀.₂₅Ga₀.₇₅N": {"valence": 0.0, "conduction": 3.72}, "amorphous Si₃N₄": {"valence": 0.53, "conduction": 4.98}}, "HISS": {"Al₀.₂₅Ga₀.₇₅N": {"valence": 0.0, "conduction": 4.6}, "amorphous Si₃N₄": {"valence": 0.49, "conduction": 5.76}}, "TASK": {"Al₀.₂₅Ga₀.₇₅N": {"valence": 0.0, "conduction": 3.68}, "amorphous Si₃N₄": {"valence": 0.62, "conduction": 5.13}}, "r²SCAN": {"Al₀.₂₅Ga₀.₇₅N": {"valence": 0.0, "conduction": 2.9}, "amorphous Si₃N₄": {"valence": 0.61, "conduction": 4.17}}, "G₀W₀ from HSE06, in the bulk crystal, on HSE06's scale, with no like correction to the defect's levels": {"known_error": "G₀W₀'s edges aren't shown to be better than the hybrids'. It has no vertex terms or vibrations, its gap of Si is 1.41 eV, or 26% over the 1.12 measured at room temperature, and a start from r²SCAN made seven crystals' gaps 6 to 15% narrower.", "Al₀.₂₅Ga₀.₇₅N": {"valence": -0.83, "conduction": 3.66}}}, "reaction_energy_at_mid-gap_eV": {"exchanging atoms with α-rhombohedral B and Si": {"HSE06": 0.51, "HISS": 0.54, "r²SCAN": 0.34}}, "effect on the gap of Al₀.₂₅Ga₀.₇₅N": {"bare, it has a deep level in the gap; with the passivant, it is neutral across the gap": ["HSE06", "HISS", "r²SCAN"]}, "lowest_held_charges_as_the_Fermi_level_rises_through_that_gap": {"bare": {"HSE06": ["+1", "0", "−1"], "HISS": ["+1", "0", "−1"], "TASK": ["+1", "0", "−1"], "r²SCAN": ["+1", "0"]}, "passivated": {"HSE06": ["0"], "HISS": ["0"], "r²SCAN": ["0"]}}, "charge_transition_levels_eV": {"bare": {"+1/0": {"HSE06": 3.23, "HISS": 3.58, "TASK": 2.84, "r²SCAN": 2.54}, "0/−1": {"HSE06": 3.44, "HISS": 4.03, "TASK": 3.32, "r²SCAN": 2.93}}, "passivated": "No deep level was found."}, "agreement_of_the_functionals": {"all_give_the_reaction_with_the_elements_one_sign": true, "all_give_one_effect_on_the_gap": true}, "bare_at_mid-gap_in_HSE06": [{"charge": "+1", "net_spin_moment_mu_B": 0, "atoms": [{"atom": "Si167", "bonds_angstrom": {"N259": 1.722, "N248": 1.753, "N8": 1.784, "N7": 1.938}, "bond_angles_degrees": [94.6, 105.6, 111.0, 113.3, 114.6, 116.6], "iao_charge": 1.46, "iao_charge_in_the_clean_stack": 1.28}], "new_bonds_angstrom": {"N7–Si167": 1.94}, "largest_move_of_a_host_atom_angstrom": {"within 5 Å": 1.27, "beyond": 0.14}, "included_correction_for_periodic_images_eV": 0.1}], "passivated_in_HSE06": [{"charge": "0", "net_spin_moment_mu_B": 0, "atoms": [{"atom": "B293", "bonds_angstrom": {"N259": 1.485, "N8": 1.51, "N248": 1.545}, "bond_angles_degrees": [117.5, 119.9, 122.6], "iao_charge": 0.45}], "new_bonds_angstrom": {"N8–B293": 1.51, "N248–B293": 1.54, "N259–B293": 1.49}, "largest_move_of_a_host_atom_angstrom": {"within 5 Å": 0.24, "beyond": 0.12}, "included_correction_for_periodic_images_eV": 0.0, "near_atoms_angstrom": {"B293": [0.0, 0.0, 0.0], "N259": [-1.21, -0.62, -0.59], "N8": [-0.1, 0.52, 1.41], "N248": [1.31, 0.07, -0.82], "Ga20": [-0.55, -1.27, 2.22], "Si195": [-1.02, -0.82, -2.29], "Si189": [1.14, -0.12, -2.61], "Ga26": [1.58, 1.11, 2.22], "Si219": [2.98, 0.17, -0.25], "N273": [-0.53, 0.72, -2.91], "Si188": [-2.46, -1.8, -0.05], "N7": [0.76, -2.48, 1.62], "Al23": [-1.45, 1.76, 2.16], "N235": [0.46, -1.71, -2.74], "N10": [2.95, -0.05, 1.52], "N4": [-2.4, -1.74, 1.67], "H174": [2.02, 3.07, 0.72]}}], "charges_tried_and_not_held_with_the_passivant": {"r²SCAN": {"+2": "a hole lay in the stack's own filled states, wholly or in part", "+1": "a hole lay in the stack's own filled states, wholly or in part", "−2": "the charge or a change of bonds went elsewhere in the stack"}}, "run_times": ["r²SCAN relaxation in our DFT code, 7 runs (291 to 292 atoms): 58 to 359 s each on 16 vCPUs (AMD EPYC, Intel Xeon).", "search of the defect's forms with the learned potential PET-MAD, 2 runs (291 atoms): 282 to 298 s each on 16 vCPUs (AMD EPYC, Intel Xeon).", "r²SCAN single point with a search for lower states in our DFT code, 4 runs (291 to 292 atoms): 137 to 439 s each on 16 vCPUs (AMD EPYC, Intel Xeon).", "r²SCAN rough single points on the proposed forms in our DFT code, 3 runs (291 atoms): 77 to 221 s each on 16 vCPUs (AMD EPYC, Intel Xeon).", "HSE06 relaxation in our DFT code (292 atoms): 342 s on 16 vCPUs (AMD EPYC).", "HSE06 single point with a search for lower states in our DFT code, 4 runs (291 to 292 atoms): 37 to 44 s each on one H200.", "HSE06 relaxation in our DFT code, 3 runs (291 atoms): 22 to 30 s each on one H200.", "HISS single point with a search for lower states in our DFT code, 4 runs (291 to 292 atoms): 51 to 62 s each on one H200.", "TASK single point with a search for lower states in our DFT code, 4 runs (291 to 292 atoms): 134 to 349 s each on 16 vCPUs (AMD EPYC, Intel Xeon).", "r²SCAN relaxation in our DFT code, 7 runs (291 atoms): 13 to 35 s each on one H100.", "r²SCAN single point with a search for lower states in our DFT code (291 atoms): 18 s on one H100.", "HSE06 relaxation in our DFT code (291 atoms): 22 s on one H100.", "HSE06 single point with a search for lower states in our DFT code (291 atoms): 37 s on one H100.", "HISS single point with a search for lower states in our DFT code (291 atoms): 79 s on one H100."]}